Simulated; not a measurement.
{"formula": "MnGeAs2", "space_group": "I-42d", "property": "relaxed structure and ground state", "method": {"name": "BLYP", "program": "dft", "in_general": "The crystal is relaxed with density functional theory in a plane-wave PAW code, using BLYP, a GGA functional, with spin. DFT starts from a learned potential's guess (PET-MAD or PET-OMat) where that lies near the starting structure, and from the starting structure too where the guess goes far. A few collinear magnetic orders are tried wherever a moment survives, and the relaxation keeps the starting symmetry unless such an order lowers it. All this is at 0 K, for perfectly ordered crystals, without zero-point energy, spin–orbit coupling, a Hubbard U or long-range dispersion forces."}, "structure": {"cell": {"a": 5.917, "c": 11.463}, "sites": [["Mn", "4a", 0, 0, 0], ["Ge", "4b", 0, 0, 0.5], ["As", "8d", 0.2503, 0.25, 0.125]], "relaxed_in": "BLYP", "starting_structure": "a calculated one from the Alexandria database", "before_relaxation": {"space_group": "I-42d", "cell": {"a": 5.791, "c": 11.388}, "sites": [["Mn", "4a", 0, 0, 0], ["Ge", "4b", 0, 0, 0.5], ["As", "8d", 0.2445, 0.25, 0.125]]}}, "values": {"volume_Å3_per_atom": 25.08, "density_g_per_cm3": 4.59, "formation_energy_eV_per_atom": -0.028, "band_gap_eV": 0.48, "least_direct_gap_eV": 0.48, "magnetic_order": "antiferromagnetic", "net_spin_moment_μB_per_formula_unit": 0.0, "largest_atomic_spin_moment_μB": 3.77}, "notes_on_the_results": {"notes": ["Relaxed MnGeAs₂: space group I-42d, 8 atoms in the primitive cell, 25.08 Å³ per atom, 4.59 g/cm³", "Neighbours: Mn has 4 As at 2.54 Å [MnAs₄ tetrahedron]. Ge has 4 As at 2.53 Å [GeAs₄ tetrahedron]. As has 2 Ge at 2.53 Å and 2 Mn at 2.54 Å.", "Formation energy: −0.028 eV per atom, from α-Mn (space group I-43m, taken as ferrimagnetic, unlike the real metal), Ge (space group Fd-3m) and grey As (space group R-3m).", "Magnetism: antiferromagnetic, with no net moment. Spins are opposed in all of the Mn–Mn pairs at 4.12 Å and in none at 5.92 Å. The spins form alternating (001) layers, 2.9 Å apart. The moments within atomic spheres, whose radii are about 0.4 of each atom's shortest bond and so grow with it, are Mn ±3.77 μB.", "This is the lowest state found from six collinear starts. On the structure relaxed from parallel spins, rougher runs with fewer k-points give the states these energies in meV per Mn, by the share of Mn–Mn pairs that are opposed: this order (all at 4.15 Å and none at 5.88 Å), −54; 3/4 at 4.15 Å and half at 5.88 Å, −46; 1/4 at 4.15 Å and half at 5.88 Å, −14.7; half at 4.15 Å and none at 5.88 Å, −8.8; parallel, 0. With each relaxed and with the full k-points, this state lies 115 meV per Mn below parallel spins. The list leaves out further states, from +0.9 up. In the list, the states at −46, −14.7, −8.8 and 0 are metals.", "This order ends lower than in the list, after a relaxation that strains the crystal by up to 2.2% and shifts atoms by up to 0.09 Å.", "Band gap (BLYP): 0.48 eV, direct, at Γ. The valence bands are as high at the zone-boundary point k = (0.5, 0.5, 0.5), to within 0.01 eV. The conduction bands are as low at the zone-boundary point k = (0, 0, 1), to within 0.01 eV. Here k is in the reciprocal axes of the conventional cell."]}, "run_times": {"this_calculation": ["The learned potential PET-OMat, first guess at the structure, which DFT may not use (8 atoms): 14 s on 4 vCPUs (AMD EPYC).", "BLYP single point, 7 runs (spin-polarised): from 8 s (8 atoms, 75 k-points) to 18 s (8 atoms, 432 k-points) on 4 vCPUs (AMD EPYC), summing to 82 s.", "BLYP single point, 3 runs (16 atoms, spin-polarised, light settings): from 7 s (72 k-points) to 21 s (108 k-points) on 16 vCPUs, summing to 38 s.", "BLYP relaxation, 2 runs (8 atoms, spin-polarised): 16 s (5×5×5 k-mesh, 5 steps) and 43 s (200 k-points, 7 steps) on 4 vCPUs (AMD EPYC).", "BLYP relaxation (16 atoms, 120 k-points, spin-polarised, 6 steps): 34 s on 16 vCPUs (Intel Xeon).", "BLYP single point with band energies (8 atoms, 200 k-points, bands at 97 k-points, spin-polarised): 17 s on 16 vCPUs (AMD EPYC).", "BLYP single point with band energies (8 atoms, 200 k-points, bands at 19 k-points, spin-polarised): 17 s on 4 vCPUs (AMD EPYC).", "Together these used 35 vCPU-minutes."]}}